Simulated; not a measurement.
{"formula": "Rb3Cu3P2", "space_group": "R-3m", "property": "relaxed structure and formation energy", "method": {"name": "r²SCAN+rVV10", "program": "dft"}, "notes": ["A learned potential took the relaxation's first steps, and DFT finished it. No distortion of lower symmetry was looked for, except any that an order of spins or orbitals brings, so the crystal may be unstable against one.", "The hull is built from a list of measured and predicted phases of these elements, in the same method. Most of those were relaxed by a learned potential and then loosely by DFT, which in a few left the potential's cell as it was.", "In our tests the cohesive energies of 22 transition metals missed by 0.4 eV per atom on average, and a compound carries its elements' errors in proportion.", "A label such as Rb1 counts that element's sites, in the structure's order.", "The formation energy is relative to bcc Rb, fcc Cu and black P (measured enthalpies usually start from red P or else from white P, which lies higher).", "Our list of phases has no other structure of this formula, so none was compared.", "The gap in r²SCAN+rVV10 is typically 20 to 30% too narrow, by our tests."], "structure": {"cell": {"a": 5.862, "c": 20.127}, "sites": [["Rb", "3a", 0, 0, 0], ["Rb", "6c", 0, 0, 0.4087], ["Cu", "9d", 0.5, 0, 0.5], ["P", "6c", 0, 0, 0.2388]], "relaxed_in": "r²SCAN+rVV10", "before_relaxation": {"source": "a calculated one, made by putting other elements into a structure from the Materials Project or the Crystallography Open Database and relaxing it with the learned potential PET-OMat", "space_group": "R-3m", "cell": {"a": 6.053, "c": 20.073}, "sites": [["Rb", "3a", 0, 0, 0], ["Rb", "6c", 0, 0, 0.4084], ["Cu", "9d", 0.5, 0, 0.5], ["P", "6c", 0, 0, 0.2371]]}}, "values": {"formation_energy_eV_per_atom": -0.375, "energy_above_hull_meV_per_atom": 0, "cohesive_energy_eV_per_atom": 3.12, "band_gap_eV": 1.56, "gap_is_direct": true, "least_direct_gap_eV": 1.56, "density_g_per_cm3": 4.23, "volume_Å3_per_atom": 24.95, "magnetic_order": "none", "dimensions_of_bonding": 3, "is_polar": false, "nearest_neighbours_Å": {"Cu–P": 2.23, "Rb–P": 3.41, "Rb–Rb": 3.68}, "neighbours": {"Rb1": "6 Rb at 3.71 Å, 6 Cu at 3.76 Å and 6 P at 3.88 Å [RbP₆ octahedron, angles 82 to 98°]", "Rb2": "4 P (3 at 3.41 and 1 at 3.42 Å), 6 Cu at 3.46 Å and 4 Rb (1 at 3.68 and 3 at 3.71 Å)", "Cu": "2 P at 2.23 Å (180° apart), 4 Cu at 2.93 Å and 6 Rb (4 at 3.46 and 2 at 3.76 Å)", "P": "3 Cu at 2.23 Å and 7 Rb (3 at 3.41, 1 at 3.42 and 3 at 3.88 Å)"}, "lowest_mixture_of_other_formulas": [{"formula": "RbCu2P", "space_group": "Pmma", "share_of_atoms": 0.5, "formation_energy_eV_per_atom": -0.297, "structure_is_from": "our own calculations"}, {"formula": "Rb2CuP", "space_group": "Cmcm", "share_of_atoms": 0.5, "formation_energy_eV_per_atom": -0.396, "structure_is_by_analogy": true}], "energy_above_that_mixture_meV_per_atom": -28}, "notes_on_the_results": {"notes": ["The relaxed crystal is itself among the listed phases, one built by analogy with a form of K₃Cu₃P₂.", "No moments survive from a start with parallel spins.", "The band gap is direct, at the zone-boundary point k = (0, 0.5, 1). Here k is in the reciprocal axes of the conventional cell."], "on_the_method": {"known_error": "On compounds with a large volume per atom in our tests, it missed measured formation enthalpies by 0.06 eV per atom and volumes by 1.7% on average. Its competing phases and elements may have used any of our builds. Put on one zero, their energies agreed within 0.13 meV per atom in nine of ten, but about one magnetic run in fifty ended in another state."}}, "run_times": {"relaxation_and_ground_state": ["The learned potential PET-MAD, first guess at the structure, which DFT may not use (8 atoms): 15 s on 4 vCPUs (AMD EPYC).", "r²SCAN+rVV10 single point, 2 runs (8 atoms): 13 s (4×4×4 k-mesh, spin-polarised) and 13 s (200 k-points) on 4 vCPUs (Intel Xeon).", "r²SCAN+rVV10 relaxation (8 atoms, 4×4×4 k-mesh, 6 steps): 15 s on 4 vCPUs (Intel Xeon).", "r²SCAN+rVV10 single point with band energies, 2 runs (8 atoms, 4×4×4 k-mesh): 12 s (bands at 25 k-points) and 16 s (bands at 48 k-points) on 4 vCPUs (Intel Xeon).", "Together these used 5.6 vCPU-minutes."]}}